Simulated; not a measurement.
{"series": "Core levels of the products of the adsorption of PCl3 on hydroxylated crystalline oxides", "what_changes": "the oxide", "about": "These values are gathered from the members' own records, and the series may have further members that aren't given here. A pair of members is compared in the methods that have both. The methods disagree on it if two put it in opposite orders, each by more than any stated margin, and it's otherwise too close to tell if one is within that margin. Signs are counted likewise. A percentage is null where the mean size is within the margin. Agreement between methods doesn't show that they're right.", "quantities": [{"quantity": "P 2p3/2 binding energy from the clean face's vacuum level, in eV", "methods_and_checks": ["Plane-wave PAW DFT in VASP 6.6.1, as the difference of total energies with and without a core hole, corrected on a surface for the hole's periodic images. Each functional takes the same structure, which r²SCAN+rVV10 in our DFT code relaxed, mostly from a learned potential's proposal. Each element's binding energies are tied to one measured line, so the functionals' agreement on their size shows little, and it's their changes between members that test them. The runs have a frozen core, and on our test molecules r²SCAN's 2p shifts of Al, Si, P and S were on average 6 to 7% larger than all-electron PySCF's, by up to 0.6 eV, and some metals' were off by as large a share or more. A small shift whose initial- and final-state parts nearly cancel can be off by a larger one. A member with unlike atoms of an element gives the sort that its note names. Unless the quantity names an element, that atom can be of another element from one member to the next, as the one that binds comes first. Outside metals each face has its own zero, its vacuum level, so a change of binding energy between faces includes that of their potentials, and spectra wouldn't show it as it stands. Members can differ in their site and coverage, and their own records have the known errors."], "members": [{"member": "hydroxylated α-Al₂O₃(0001), with 15.3 bridging OH per nm²", "note": "2p3/2 of P in Cl2P, bonded to 2 Cl, and to O of the surface; its sort is unchecked against measurements", "r²SCAN": 137.17, "HSE06": 137.34, "PBEsol": 137.01}, {"member": "hydroxylated monoclinic ZrO₂(-111), with 4.5 bridging OH per nm²", "note": "2p3/2 of P in ClP, bonded to Cl, and to 2 O of the surface; its sort is unchecked against measurements", "r²SCAN": 137.46, "HSE06": 137.78, "PBEsol": 137.31}, {"member": "hydroxylated monoclinic HfO₂(-111), with 2.3 terminal OH and 2.3 bridging OH per nm²", "note": "2p3/2 of P in Cl2P, bonded to 2 Cl, and to O of the surface; its sort is unchecked against measurements", "r²SCAN": 137.87, "HSE06": 138.09, "PBEsol": 137.68}], "agreement": {"margin": 0.1, "all methods": {"on_each_member's_sign": {"agree": 3, "disagree": 0}, "on_each_pair's_order": {"agree": 3, "disagree": 0}}, "HSE06 against r²SCAN": {"on_each_member's_sign": {"agree": 3, "disagree": 0}, "on_each_pair's_order": {"agree": 3, "disagree": 0}, "mean_difference": 0.237, "mean_absolute_difference_as_percent_of_the_mean_size": 0.2, "mean_absolute_difference_in_changes_between_members_as_percent_of_their_mean_size": 21.4}, "PBEsol against r²SCAN": {"on_each_member's_sign": {"agree": 3, "disagree": 0}, "on_each_pair's_order": {"agree": 3, "disagree": 0}, "mean_difference": -0.167, "mean_absolute_difference_as_percent_of_the_mean_size": 0.1, "mean_absolute_difference_in_changes_between_members_as_percent_of_their_mean_size": 5.7}}}, {"quantity": "shift from free PCl3's P bonded to 3 Cl, in eV", "methods_and_checks": ["Plane-wave PAW DFT in VASP 6.6.1, as the difference of total energies with and without a core hole, corrected on a surface for the hole's periodic images. Each functional takes the same structure, which r²SCAN+rVV10 in our DFT code relaxed, mostly from a learned potential's proposal. Each element's binding energies are tied to one measured line, so the functionals' agreement on their size shows little, and it's their changes between members that test them. The runs have a frozen core, and on our test molecules r²SCAN's 2p shifts of Al, Si, P and S were on average 6 to 7% larger than all-electron PySCF's, by up to 0.6 eV, and some metals' were off by as large a share or more. A small shift whose initial- and final-state parts nearly cancel can be off by a larger one. A member with unlike atoms of an element gives the sort that its note names. Unless the quantity names an element, that atom can be of another element from one member to the next, as the one that binds comes first. Outside metals each face has its own zero, its vacuum level, so a change of binding energy between faces includes that of their potentials, and spectra wouldn't show it as it stands. Members can differ in their site and coverage, and their own records have the known errors."], "members": [{"member": "hydroxylated α-Al₂O₃(0001), with 15.3 bridging OH per nm²", "note": "2p3/2 of P in Cl2P, bonded to 2 Cl, and to O of the surface; counted from free PCl3's P bonded to 3 Cl; its sort is unchecked against measurements", "r²SCAN": -2.69, "HSE06": -2.65, "PBEsol": -2.72}, {"member": "hydroxylated monoclinic ZrO₂(-111), with 4.5 bridging OH per nm²", "note": "2p3/2 of P in ClP, bonded to Cl, and to 2 O of the surface; counted from free PCl3's P bonded to 3 Cl; its sort is unchecked against measurements", "r²SCAN": -2.4, "HSE06": -2.22, "PBEsol": -2.42}, {"member": "hydroxylated monoclinic HfO₂(-111), with 2.3 terminal OH and 2.3 bridging OH per nm²", "note": "2p3/2 of P in Cl2P, bonded to 2 Cl, and to O of the surface; counted from free PCl3's P bonded to 3 Cl; its sort is unchecked against measurements", "r²SCAN": -1.99, "HSE06": -1.9, "PBEsol": -2.05}], "agreement": {"margin": 0.1, "all methods": {"on_each_member's_sign": {"agree": 3, "disagree": 0}, "on_each_pair's_order": {"agree": 3, "disagree": 0}}, "HSE06 against r²SCAN": {"on_each_member's_sign": {"agree": 3, "disagree": 0}, "on_each_pair's_order": {"agree": 3, "disagree": 0}, "mean_difference": 0.103, "mean_absolute_difference_as_percent_of_the_mean_size": 4.4, "mean_absolute_difference_in_changes_between_members_as_percent_of_their_mean_size": 20.0}, "PBEsol against r²SCAN": {"on_each_member's_sign": {"agree": 3, "disagree": 0}, "on_each_pair's_order": {"agree": 3, "disagree": 0}, "mean_difference": -0.0367, "mean_absolute_difference_as_percent_of_the_mean_size": 1.6, "mean_absolute_difference_in_changes_between_members_as_percent_of_their_mean_size": 5.7}}}, {"quantity": "Cl 2p3/2 binding energy from the clean face's vacuum level, in eV", "methods_and_checks": ["Plane-wave PAW DFT in VASP 6.6.1, as the difference of total energies with and without a core hole, corrected on a surface for the hole's periodic images. Each functional takes the same structure, which r²SCAN+rVV10 in our DFT code relaxed, mostly from a learned potential's proposal. Each element's binding energies are tied to one measured line, so the functionals' agreement on their size shows little, and it's their changes between members that test them. The runs have a frozen core, and on our test molecules r²SCAN's 2p shifts of Al, Si, P and S were on average 6 to 7% larger than all-electron PySCF's, by up to 0.6 eV, and some metals' were off by as large a share or more. A small shift whose initial- and final-state parts nearly cancel can be off by a larger one. A member with unlike atoms of an element gives the sort that its note names. Unless the quantity names an element, that atom can be of another element from one member to the next, as the one that binds comes first. Outside metals each face has its own zero, its vacuum level, so a change of binding energy between faces includes that of their potentials, and spectra wouldn't show it as it stands. Members can differ in their site and coverage, and their own records have the known errors."], "members": [{"member": "hydroxylated α-Al₂O₃(0001), with 15.3 bridging OH per nm²", "note": "2p3/2 of Cl in Cl2P, bonded to P; its sort is unchecked against measurements", "r²SCAN": 203.58, "HSE06": 203.56, "PBEsol": 203.58}, {"member": "hydroxylated monoclinic ZrO₂(-111), with 4.5 bridging OH per nm²", "note": "2p3/2 of Cl, bonded to Zr of the surface; its sort is unchecked against measurements", "r²SCAN": 202.09, "HSE06": 202.09, "PBEsol": 202.21}, {"member": "hydroxylated monoclinic HfO₂(-111), with 2.3 terminal OH and 2.3 bridging OH per nm²", "note": "2p3/2 of Cl, bonded to Hf of the surface; its sort is unchecked against measurements", "r²SCAN": 202.78, "HSE06": 202.76, "PBEsol": 202.86}], "agreement": {"margin": 0.1, "all methods": {"on_each_member's_sign": {"agree": 3, "disagree": 0}, "on_each_pair's_order": {"agree": 3, "disagree": 0}}, "HSE06 against r²SCAN": {"on_each_member's_sign": {"agree": 3, "disagree": 0}, "on_each_pair's_order": {"agree": 3, "disagree": 0}, "mean_difference": -0.0133, "mean_absolute_difference_as_percent_of_the_mean_size": 0.0, "mean_absolute_difference_in_changes_between_members_as_percent_of_their_mean_size": 1.3}, "PBEsol against r²SCAN": {"on_each_member's_sign": {"agree": 3, "disagree": 0}, "on_each_pair's_order": {"agree": 3, "disagree": 0}, "mean_difference": 0.0667, "mean_absolute_difference_as_percent_of_the_mean_size": 0.0, "mean_absolute_difference_in_changes_between_members_as_percent_of_their_mean_size": 8.1}}}, {"quantity": "shift from free PCl3's Cl bonded to P, in eV", "methods_and_checks": ["Plane-wave PAW DFT in VASP 6.6.1, as the difference of total energies with and without a core hole, corrected on a surface for the hole's periodic images. Each functional takes the same structure, which r²SCAN+rVV10 in our DFT code relaxed, mostly from a learned potential's proposal. Each element's binding energies are tied to one measured line, so the functionals' agreement on their size shows little, and it's their changes between members that test them. The runs have a frozen core, and on our test molecules r²SCAN's 2p shifts of Al, Si, P and S were on average 6 to 7% larger than all-electron PySCF's, by up to 0.6 eV, and some metals' were off by as large a share or more. A small shift whose initial- and final-state parts nearly cancel can be off by a larger one. A member with unlike atoms of an element gives the sort that its note names. Unless the quantity names an element, that atom can be of another element from one member to the next, as the one that binds comes first. Outside metals each face has its own zero, its vacuum level, so a change of binding energy between faces includes that of their potentials, and spectra wouldn't show it as it stands. Members can differ in their site and coverage, and their own records have the known errors."], "members": [{"member": "hydroxylated α-Al₂O₃(0001), with 15.3 bridging OH per nm²", "note": "2p3/2 of Cl in Cl2P, bonded to P; counted from free PCl3's Cl bonded to P; its sort is unchecked against measurements", "r²SCAN": -2.81, "HSE06": -2.84, "PBEsol": -2.8}, {"member": "hydroxylated monoclinic ZrO₂(-111), with 4.5 bridging OH per nm²", "note": "2p3/2 of Cl, bonded to Zr of the surface; counted from free PCl3's Cl bonded to P; its sort is unchecked against measurements", "r²SCAN": -4.3, "HSE06": -4.31, "PBEsol": -4.17}, {"member": "hydroxylated monoclinic HfO₂(-111), with 2.3 terminal OH and 2.3 bridging OH per nm²", "note": "2p3/2 of Cl, bonded to Hf of the surface; counted from free PCl3's Cl bonded to P; its sort is unchecked against measurements", "r²SCAN": -3.61, "HSE06": -3.63, "PBEsol": -3.53}], "agreement": {"margin": 0.1, "all methods": {"on_each_member's_sign": {"agree": 3, "disagree": 0}, "on_each_pair's_order": {"agree": 3, "disagree": 0}}, "HSE06 against r²SCAN": {"on_each_member's_sign": {"agree": 3, "disagree": 0}, "on_each_pair's_order": {"agree": 3, "disagree": 0}, "mean_difference": -0.02, "mean_absolute_difference_as_percent_of_the_mean_size": 0.6, "mean_absolute_difference_in_changes_between_members_as_percent_of_their_mean_size": 1.3}, "PBEsol against r²SCAN": {"on_each_member's_sign": {"agree": 3, "disagree": 0}, "on_each_pair's_order": {"agree": 3, "disagree": 0}, "mean_difference": 0.0733, "mean_absolute_difference_as_percent_of_the_mean_size": 2.1, "mean_absolute_difference_in_changes_between_members_as_percent_of_their_mean_size": 8.1}}}, {"quantity": "shift from the substrate's own line, of a surface atom that the species has changed, in eV", "methods_and_checks": ["Plane-wave PAW DFT in VASP 6.6.1, as the difference of total energies with and without a core hole, corrected on a surface for the hole's periodic images. Each functional takes the same structure, which r²SCAN+rVV10 in our DFT code relaxed, mostly from a learned potential's proposal. Each element's binding energies are tied to one measured line, so the functionals' agreement on their size shows little, and it's their changes between members that test them. The runs have a frozen core, and on our test molecules r²SCAN's 2p shifts of Al, Si, P and S were on average 6 to 7% larger than all-electron PySCF's, by up to 0.6 eV, and some metals' were off by as large a share or more. A small shift whose initial- and final-state parts nearly cancel can be off by a larger one. A member with unlike atoms of an element gives the sort that its note names. Unless the quantity names an element, that atom can be of another element from one member to the next, as the one that binds comes first. Outside metals each face has its own zero, its vacuum level, so a change of binding energy between faces includes that of their potentials, and spectra wouldn't show it as it stands. Members can differ in their site and coverage, and their own records have the known errors."], "members": [{"member": "hydroxylated α-Al₂O₃(0001), with 15.3 bridging OH per nm²", "note": "1s of surface O bonded to Al, and to P of the species; its sort is unchecked against measurements", "r²SCAN": 1.74, "HSE06": 1.72, "PBEsol": 1.67}, {"member": "hydroxylated monoclinic ZrO₂(-111), with 4.5 bridging OH per nm²", "note": "3d5/2 of surface Zr bonded to 6 O, and to Cl of the species; its sort is unchecked against measurements", "r²SCAN": 0.16, "HSE06": 0.17, "PBEsol": 0.16}, {"member": "hydroxylated monoclinic HfO₂(-111), with 2.3 terminal OH and 2.3 bridging OH per nm²", "note": "4f7/2 of surface Hf bonded to 6 O, and to Cl of the species; its sort is unchecked against measurements", "r²SCAN": 0.02, "HSE06": 0.03, "PBEsol": 0.02}], "agreement": {"margin": 0.1, "all methods": {"on_each_member's_sign": {"agree": 2, "disagree": 0, "too_close_to_tell": 1}, "on_each_pair's_order": {"agree": 3, "disagree": 0}}, "HSE06 against r²SCAN": {"on_each_member's_sign": {"agree": 2, "disagree": 0, "too_close_to_tell": 1}, "on_each_pair's_order": {"agree": 3, "disagree": 0}, "mean_difference": 0.0, "mean_absolute_difference_as_percent_of_the_mean_size": 2.1, "mean_absolute_difference_in_changes_between_members_as_percent_of_their_mean_size": 1.7}, "PBEsol against r²SCAN": {"on_each_member's_sign": {"agree": 2, "disagree": 0, "too_close_to_tell": 1}, "on_each_pair's_order": {"agree": 3, "disagree": 0}, "mean_difference": -0.0233, "mean_absolute_difference_as_percent_of_the_mean_size": 3.6, "mean_absolute_difference_in_changes_between_members_as_percent_of_their_mean_size": 4.1}}}]}